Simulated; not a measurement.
{"film": "amorphous InGaZnO₄ of low density (4.75 g/cm³)", "defect": "one added O", "series": "Added O atoms in amorphous InGaZnO₄ of low density (4.75 g/cm³), from site to site", "method": "Plane-wave PAW DFT in our DFT code, at the one k-point (¼, ¼, ¼) and at the film's own fixed lattice. r²SCAN found the structures, with the middle of a smooth cutoff at 330 eV in the searches and then at 540 eV. HSE06, DD-PBE0 and HISS are single points at those structures, at 510 eV. DD-PBE0 has 1/ε∞ = 0.337 of exact exchange, by the film's calculated ε∞, and HISS is a double range-separated hybrid. An even number of electrons was relaxed without spin, and then tested for a lower magnetic state in r²SCAN, but in the hybrids only at a peroxide's saddles with a narrow gap. \"HSE06, relaxed\" is no single point, but has each structure converged again in HSE06. At each charge DFT relaxed starting structures about the site. Where a first round of those gave a form of the wanted sort, with an even number of electrons, a learned potential proposed more. The lowest form of that sort was taken, which needn't be the lowest in the cell. Where hops were searched, it then settled, step by step, into any lower minimum that it reaches with its charge kept, either over less than 0.2 eV or, if that minimum is no hop away, by a way no higher than its lowest hop. The film wasn't annealed about it. At −2 the added O is an oxide ion like the rest, and is taken to be the one that is left over when all O are matched to the perfect film's sites by the least movement. At 0 two O are bonded, as a peroxide. The first starts lay within about 3.5 Å of the chosen O, and were followed wherever they relaxed to. The charge −1, which has one hole within 4.2 Å of the added O, was searched from their forms. A single hole counts as trapped if two atoms have at least 0.45 of its spin in r²SCAN, by Hirshfeld's moments. r²SCAN tends to spread a hole, and to distort the film too little about it. It may find none where a hybrid would, and the hybrids' single points may bind one too weakly. That, or a missed form, would make the correlation energy U too low. So a hole was also relaxed in HSE06 directly, with the metals pushed back from one O near the defect, and the spin set there. It began from r²SCAN's lowest minimum, or from the form with no hole, and r²SCAN's starts may include its result. In \"HSE06, relaxed\", levels and comparisons between sites take the lower of the two forms, unless that hole went over 4.2 Å away. Where it's over 0.1 eV the lower, those comparisons leave out the other methods' values that involve this charge, as a film's means always do. They leave out those values in every method where HSE06's hole didn't stay at the defect, and r²SCAN's lies over 0.2 eV above one that spread or went elsewhere. A formation energy has the Fermi level at the same method's conduction edge, counts O from ½O₂ at rest, and has Kumagai and Oba's correction for a charge's images. A level (q/q′) is the Fermi level at which those charges' lowest forms tie. Unless they say otherwise, levels are counted from the same method's conduction edge in the perfect cell, with its atoms at rest, so a positive one is in the band. The valence edge is that cell's highest filled level, and a level under it means that the holes would rather be in the band. Two charges' forms may lie at different places, and what is calculated from both then includes the energy of that move. The edges are from a 2×2×2 mesh through Γ. Electrons that spread over more than a quarter of the atoms are the band's, and give no value. Atoms' charges and spins, lengths and harmonic wavenumbers are r²SCAN's, the last with all but the defect's own atoms held. A free energy adds the ideal gases, those atoms' modes and an O₂'s spin states, less the chosen O's three modes for each O of the film that those atoms include or replace, and no other change in the film's vibrations or edges. To see whether the glass itself had relaxed, each of r²SCAN's forms was undone and relaxed, which can miss a gain. A form one hop away wasn't, and may include one. It's the end of a hop that was recorded, and others may end lower. In, Ga and Zn count as bonded to O, F or N within 2.65, 2.35 and 2.5 Å, and to Cl within 0.35 more. Two anions are bonded within 2.1 Å, or 2.3 with Cl. A metal's count of O leaves out an added O₂. Its bond to O is broken or made if it passes that length by 0.15 Å on both sides. Coordinates are in Å from the middle of the defect's anions, or from the O that has most of a lone hole, as are a form's distances to the chosen site and to other forms. The film's change leaves out any atom that is added or taken out, with its bonds.", "film's_making": "The film is modelled by 8 cubic, periodic and stoichiometric cells of 168 atoms, with no surface and no hydrogen of their own. A learned potential cooled each from a melt, at 10 K/ps from 1,900 to 700 K, in a swollen box that it then released, which left it less dense, with wider voids. r²SCAN relaxed the cells to zero pressure, though a cube keeps a shear stress of about 1 GPa, and aged them: it put a vacancy (neutral, and +2) or a proton at each O, or a hydride beside each metal atom, relaxed, undid that and relaxed again, and kept any form that was over 0.04 eV lower with no O–O or metal–metal bond. A wider search can still find lower ones. A sputtered or ALD film isn't made so, and its structure may differ.", "known_errors": "At 30 sites of ten such defects in three compositions, r²SCAN's search was repeated with up to twice the starts and other random shakes. Of their 55 forms, 51 kept their energy within 0.05 eV. The other four differed by 0.3 to 0.5 eV (20 to 35% of r²SCAN's mean gap), two each way, so a search can miss a lower form. In cells four times as large, relaxed again in r²SCAN at the lower cutoff and with no new search, 55 formation energies moved by 0.13 eV, and 39 levels by 0.12 (root mean squares; both about 9% of that gap). Those of charged added O, of two holes and of two trapped electrons moved by up to 0.5. At the same structures, 16 r²SCAN levels differed in VASP by 0.04 eV, and 47 formation energies by 0.08 (root mean squares; 3 and 6% of that gap). From each method's conduction edge, 27 two-electron levels of added O, and of N, F or Cl in an O's place, lay on average 0.60 eV higher in r²SCAN than in the RPA with G₀W₀'s edge, and 0.42 higher in HSE06 (20 and 14% of G₀W₀'s gap). DD-PBE0's and HISS's differed from the RPA's by 2 and 4% of it (root mean squares).", "lab_check": "No energy or level of this defect in an amorphous film was compared with a measurement, so those and their trends with composition are unchecked. We found no sound measured energy of a peroxide of In, Ga or Zn. In crystals, the enthalpies of making Li₂O₂, SrO₂ and BaO₂ from their metals' oxides and O₂ were compared with measured ones, at 298 K and with r²SCAN's harmonic modes. HSE06's were too high by 0.29 eV for each added O (a root mean square; 49% of their size), which misses our bar of 0.2 eV, DD-PBE0's by 49%, HISS's by 41% and r²SCAN's by 27%. HSE06's changes between metals were off by 17% of the measured changes, within our bar of 50%. HSE06's gap of amorphous InGaZnO₄ is 21% under measured ones, and DD-PBE0's and HISS's are 8 to 9% over.", "cell": {"atoms": "In24 Ga24 Zn24 O96", "side_Å": 13.74, "film's_density_g/cm³": 4.75}, "site": "cell 7, site 130, an O that was chosen at random, apart from its cell's others", "cell's_gap_eV": {"r²SCAN": 1.6, "HSE06": 2.69, "DD-PBE0": 4.22, "HISS": 3.55, "HSE06, relaxed": 2.76}, "calculated_static_permittivity_in_the_correction": 8.0, "charges": [{"charge": "0", "starting_structures": "45", "it_is": "a peroxide ion", "bonds": ["O–O at 1.532 Å"], "its_anions": [{"atom": "O", "its_metals_(and_how_many_O_each_has)": "Zn at 1.95 Å (4 O), In at 2.15 Å (6 O)", "Bader_charge_e": -0.69}, {"atom": "O", "its_metals_(and_how_many_O_each_has)": "Zn at 2.12 Å (4 O), In at 2.29 Å (5 O), In at 2.31 Å (6 O)", "Bader_charge_e": -0.72}], "from_the_chosen_site_Å": 3.36, "film's_change": {"furthest_move": "O by 1.00 Å", "move_over_0.5_Å": "2 O, 2 Zn and 1 In", "bonds_broken": "1 In–O and 1 Ga–O", "bonds_made": "1 In–O"}, "atoms_within_3.5_Å_xyz": "O 0.66 -0.15 -0.36; O -0.66 0.15 0.36; In 0.76 1.95 0.11; Zn 1.27 -1.83 0.42; Zn -1.10 -1.60 1.48; In -2.12 0.98 -1.19; O -0.45 -2.71 0.07; O -1.05 2.71 -0.76; O 0.54 -1.77 2.60; O 2.60 1.57 1.25; O -3.01 -0.91 -1.19; O -2.89 1.09 1.42", "its_own_atoms'_wavenumbers_cm⁻¹": [810, 502, 422, 278, 250, 181], "formation_energy_eV": {"r²SCAN": 0.77, "HSE06": 0.96, "DD-PBE0": 1.04, "HISS": 1.03}, "to_add_for_a_free_energy_eV": {"against": "0.2 bar of O₂"}}, {"charge": "−1", "starting_structures": "8, of which 5 spread the hole over many atoms", "its_anions": [{"atom": "O", "its_metals_(and_how_many_O_each_has)": "Ga at 1.91 Å (4 O), In at 2.27 Å (5 O)", "Bader_charge_e": -0.77, "spin": 0.83}], "atoms_with_at_least_0.1_of_the_hole's_spin": [{"atom": "O", "its_metals_(and_how_many_O_each_has)": "Ga at 1.91 Å (4 O), In at 2.27 Å (5 O)", "Bader_charge_e": -0.77, "spin": 0.83, "is_the_defect's_own_atom": true}], "from_the_chosen_site_Å": 5.74, "film's_change": {"furthest_move": "Zn by 0.95 Å", "move_over_0.5_Å": "1 Zn and 1 Ga", "bonds_broken": "1 Ga–O and 1 Zn–O", "bonds_made": "1 Zn–O"}, "atoms_within_3.5_Å_xyz": "O 0.00 0.00 0.00; Ga 0.63 1.81 -0.03; In 1.55 -1.57 -0.51; O 1.67 1.26 1.44; O 1.04 -1.06 -2.41; O 1.19 1.90 -1.74; Ga 1.53 -0.30 2.51; O 1.82 -1.81 1.53; O -0.38 3.23 0.71; Zn 0.97 0.67 -3.24", "formation_energy_eV": {"r²SCAN": 0.01, "HSE06": 0.06, "DD-PBE0": -0.53, "HISS": -0.25, "HSE06, relaxed": 0.01}, "of_which_the_images'_correction_in_r²SCAN_eV": 0.14, "the_hole_as_it_relaxed_in_HSE06_directly,_with_that_method's_lengths_and_spins": {"its_anions": [{"atom": "O", "its_metals_(and_how_many_O_each_has)": "Ga at 1.93 Å (4 O), In at 2.32 Å (5 O)", "spin": 0.9}], "atoms_with_at_least_0.1_of_the_hole's_spin": [{"atom": "O", "its_metals_(and_how_many_O_each_has)": "Ga at 1.93 Å (4 O), In at 2.32 Å (5 O)", "spin": 0.9, "is_the_defect's_own_atom": true}], "from_the_chosen_site_Å": 5.84, "from_the_other_charges'_forms_Å": {"0": 6.1, "−2": 0.6}, "film's_change": {"furthest_move": "Zn by 1.01 Å", "move_over_0.5_Å": "1 Zn and 1 Ga", "bonds_broken": "1 Ga–O and 1 Zn–O", "bonds_made": "1 Zn–O"}, "formation_energy_eV": {"HSE06, relaxed": 0.01}}}, {"charge": "−2", "starting_structures": "48, of which 1 shared their charge with a band, or had no bond to hold it", "it_is": "an oxide ion", "its_anions": [{"atom": "O", "its_metals_(and_how_many_O_each_has)": "Ga at 1.85 Å (4 O), Ga at 2.10 Å (5 O), In at 2.13 Å (5 O)", "Bader_charge_e": -1.29}], "from_the_chosen_site_Å": 5.35, "film's_change": {"furthest_move": "Ga by 0.97 Å", "move_over_0.5_Å": "1 Ga and 1 Zn", "bonds_broken": "1 Ga–O and 1 Zn–O", "bonds_made": "2 Zn–O"}, "atoms_within_3.5_Å_xyz": "O 0.00 0.00 0.00; Ga 0.46 1.76 -0.33; Ga 1.08 -0.16 1.79; In 1.24 -1.48 -0.90; O 1.67 1.55 1.10; O 1.72 -1.76 1.14; O 0.95 1.94 -2.08; O 0.73 -1.00 -2.83; O -0.22 -0.40 3.06; O -0.60 3.28 0.34", "its_own_atoms'_wavenumbers_cm⁻¹": [596, 384, 362], "formation_energy_eV": {"r²SCAN": -0.99, "HSE06": -1.16, "DD-PBE0": -2.27, "HISS": -1.67, "HSE06, relaxed": -1.24}, "of_which_the_images'_correction_in_r²SCAN_eV": 0.61, "to_add_for_a_free_energy_eV": {"against": "0.2 bar of O₂", "100 °C": 0.39}}], "between_the_charges'_forms_in_r²SCAN_Å": {"0 and −1": 6.1, "0 and −2": 6.1, "−1 and −2": 0.5}, "levels_from_the_conduction_edge_eV": {"(0/−2)": {"r²SCAN": -0.88, "HSE06": -1.06, "DD-PBE0": -1.66, "HISS": -1.35}, "(0/−1)": {"r²SCAN": -0.76, "HSE06": -0.9, "DD-PBE0": -1.57, "HISS": -1.29}, "(−1/−2)": {"r²SCAN": -0.99, "HSE06": -1.22, "DD-PBE0": -1.74, "HISS": -1.41, "HSE06, relaxed": -1.25}}, "those_levels_over_the_valence_edge_eV": {"(0/−2)": {"r²SCAN": 0.72, "HSE06": 1.63, "DD-PBE0": 2.57, "HISS": 2.2}, "(0/−1)": {"r²SCAN": 0.84, "HSE06": 1.79, "DD-PBE0": 2.66, "HISS": 2.26}, "(−1/−2)": {"r²SCAN": 0.61, "HSE06": 1.47, "DD-PBE0": 2.48, "HISS": 2.14, "HSE06, relaxed": 1.51}}, "correlation_energy_U,_the_second_electron's_level_less_the_first's_eV": {"r²SCAN": -0.23, "HSE06": -0.32, "DD-PBE0": -0.18, "HISS": -0.12}, "stablest_of_these_charges_at_the_conduction_edge,_before_any_hop": {"r²SCAN": "−2", "HSE06": "−2", "DD-PBE0": "−2", "HISS": "−2"}, "those_methods_agree_on_it": true, "notes": ["At charge 0, relaxing in HSE06 led to another structure, with a move of 0.6 Å, so that has no value."], "note_on_the_runs": "A run of rough relaxations has up to four, with the time of all and the steps of the longest.", "run_times": ["rough r²SCAN relaxations of a search, in our DFT code, 37 runs (168 to 169 atoms): 93 to 5,926 s each on 4 vCPUs (AMD EPYC, Intel Xeon).", "relaxations with a learned potential, and not DFT, 2 runs (169 atoms): 5 to 8 s each on one shared H100.", "r²SCAN relaxation and single point, in our DFT code, 5 runs (168 to 169 atoms): 316 to 1,661 s each on 8 vCPUs (Intel Xeon).", "single points in HSE06, DD-PBE0, HISS, with the search for lower states, in our DFT code, 3 runs (169 atoms): 44 to 132 s each on one H100.", "HSE06 relaxation and single point, in our DFT code, 4 runs (169 atoms): 23 to 92 s each on one H100.", "r²SCAN force constants by finite differences, in our DFT code, 3 runs (168 to 169 atoms): 261 to 974 s each on 8 vCPUs (AMD EPYC, Intel Xeon).", "the molecule O₂ in each method, in our DFT code (2 atoms): 75 s on one H200.", "rough r²SCAN relaxations of a search, in our DFT code (168 atoms): 10 s on one H200.", "r²SCAN relaxation and single point, in our DFT code (168 atoms): 15 s on one H100.", "single points in HSE06, DD-PBE0, HISS, with the search for lower states, in our DFT code (168 atoms): 43 s on one H200.", "HSE06 relaxation and single point, in our DFT code (168 atoms): 26 s on one H200.", "single points in r²SCAN, HSE06, DD-PBE0, HISS, with the search for lower states, in our DFT code (168 atoms): 132 s on one H200.", "single points in HSE06, with the search for lower states, in our DFT code (168 atoms): 40 s on one H200."]}